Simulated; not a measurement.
{"formula": "PdSi64", "space_group": "P-43m", "property": "relaxed structure and formation energy", "method": {"name": "r²SCAN", "program": "dft", "known_error": "On alloys and other crystals with few anions or none in our tests, it missed measured formation enthalpies by 0.05 eV per atom and volumes by 1.5% on average. Its competing phases and elements may have used one too. Put on one zero, their energies agreed within 0.13 meV per atom in nine of ten, but about one magnetic run in fifty ended in another state."}, "notes": ["A learned potential took the relaxation's first steps, and DFT finished it. No distortion of lower symmetry was looked for, except any that an order of spins or orbitals brings, so the crystal may be unstable against one.", "The hull is built from a list of measured and predicted phases of these elements, in the same method. Most of those were relaxed by a learned potential and then loosely by DFT, which in a few left the potential's cell as it was.", "In our tests the cohesive energies of 22 transition metals missed by 0.4 eV per atom on average, and a compound carries its elements' errors in proportion.", "A label such as Si1 counts that element's sites, in the structure's order.", "The formation energy is relative to fcc Pd (ferromagnetic in r²SCAN, unlike the real metal; the moments lower it by about 10 meV per atom) and diamond Si.", "Our list of phases has no other structure of this formula, so none was compared.", "In an intermetallic compound, boride, carbide or silicide of a transition metal, the gap in r²SCAN can be too wide as well as too narrow."], "caution": "Some of these results are doubtful; see the notes after them.", "structure": {"cell": {"a": 10.911}, "sites": [["Pd", "1a", 0, 0, 0], ["Si", "4e", 0.1301, 0.1301, 0.1301], ["Si", "4e", 0.2533, 0.2533, 0.2533], ["Si", "4e", 0.625, 0.625, 0.625], ["Si", "4e", 0.7499, 0.7499, 0.7499], ["Si", "6f", 0.2519, 0, 0], ["Si", "6g", 0.2501, 0.5, 0.5], ["Si", "12h", 0.2499, 0.5, 0], ["Si", "12i", 0.1253, 0.1253, 0.6248], ["Si", "12i", 0.3758, 0.3758, 0.1246]], "relaxed_in": "r²SCAN", "before_relaxation": {"source": "a calculated one from the Open Quantum Materials Database", "space_group": "P-43m", "cell": {"a": 10.953}, "sites": [["Pd", "1a", 0, 0, 0], ["Si", "4e", 0.1305, 0.1305, 0.1305], ["Si", "4e", 0.2537, 0.2537, 0.2537], ["Si", "4e", 0.625, 0.625, 0.625], ["Si", "4e", 0.7499, 0.7499, 0.7499], ["Si", "6f", 0.2515, 0, 0], ["Si", "6g", 0.2501, 0.5, 0.5], ["Si", "12h", 0.2498, 0.5, 0], ["Si", "12i", 0.1252, 0.1252, 0.625], ["Si", "12i", 0.3759, 0.3759, 0.1245]]}}, "values": {"formation_energy_eV_per_atom": 0.011, "energy_above_hull_meV_per_atom": 27, "cohesive_energy_eV_per_atom": 4.65, "band_gap_eV": 0.73, "density_g_per_cm3": 2.43, "volume_Å3_per_atom": 19.98, "magnetic_order": "none", "dimensions_of_bonding": 3, "is_polar": false, "nearest_neighbours_Å": {"Si–Si": 2.33, "Pd–Si": 2.46}, "neighbours": {"Pd": "10 Si (4 at 2.46 and 6 at 2.75 Å)", "Si1 and Si5": "4 Si at 2.33 to 2.41 Å and 1 Pd at 2.46 to 2.75 Å", "Si2, Si3, Si4, Si6, Si7, Si8 and Si9": "4 Si at 2.33 to 2.36 Å [tetrahedron]"}, "lowest_mixture_of_other_formulas": [{"formula": "Si", "share_of_atoms": 0.977}, {"formula": "Pd2Si", "space_group": "P-62m", "share_of_atoms": 0.023, "formation_energy_eV_per_atom": -0.683, "structure_is_from": "the Materials Project"}], "energy_above_that_mixture_meV_per_atom": 27}, "notes_on_the_results": {"notes": ["No moments survive from a start with parallel spins.", "Whether the band gap is direct is left open, since the calculated cell is nearly 32 copies of a smaller one, whose bands it folds together."]}, "run_times": {"relaxation_and_ground_state": ["The learned potential PET-MAD, first guess at the structure, which DFT may not use (65 atoms): 20 s on 4 vCPUs (AMD EPYC).", "r²SCAN single point, 2 runs (65 atoms): 19 s (32 k-points) and 22 s (3×3×3 k-mesh, spin-polarised) on 16 vCPUs (AMD EPYC).", "r²SCAN relaxation (65 atoms, 3×3×3 k-mesh, 4 steps): 24 s on 16 vCPUs (AMD EPYC).", "r²SCAN single point with band energies, 2 runs (65 atoms, 3×3×3 k-mesh): 35 s (bands at 17 k-points) and 48 s (bands at 26 k-points) on 16 vCPUs (AMD EPYC).", "Together these used 41 vCPU-minutes."]}}